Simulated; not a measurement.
{"formula": "Ag5Ga4Sn", "space_group": "C2/m", "property": "relaxed structure and formation energy", "method": {"name": "r²SCAN", "program": "dft", "known_error": "On alloys and other crystals with few anions or none in our tests, it missed measured formation enthalpies by 0.05 eV per atom and volumes by 1.5% on average. Its competing phases and elements may have used any of our builds. Put on one zero, their energies agreed within 0.13 meV per atom in nine of ten, but about one magnetic run in fifty ended in another state."}, "notes": ["A learned potential took the relaxation's first steps, and DFT finished it. No distortion of lower symmetry was looked for, except any that an order of spins or orbitals brings, so the crystal may be unstable against one.", "The values with spin–orbit coupling rest on a further run, with no atom moved. All the others leave it out.", "The hull is built from a list of measured and predicted phases of these elements, in the same method. Most of those were relaxed by a learned potential and then loosely by DFT, which in a few left the potential's cell as it was.", "In our tests the cohesive energies of 22 transition metals missed by 0.4 eV per atom on average, and a compound carries its elements' errors in proportion.", "The states at the Fermi level are averaged over about 0.1 eV.", "A label such as Ag1 counts that element's sites, in the structure's order.", "The formation energy is relative to fcc Ag, α-Ga and grey Sn.", "Our list of phases has no other structure of this formula, so none was compared.", "r²SCAN puts grey tin, the reference for Sn, about 0.1 eV per atom too far below white tin, the metal (against the real difference in Mehl et al., arXiv:2010.07168). So a metal's formation energy can be about 0.1 eV too high for each Sn atom, as our fit to measured intermetallics also finds, with a wide scatter. That changes its energy above the hull only where elemental Sn is a competing phase."], "structure": {"cell": {"a": 15.054, "b": 3.056, "c": 8.475, "beta": 110.71}, "sites": [["Ag", "2a", 0, 0, 0], ["Ag", "4i", 0.2148, 0, 0.1172], ["Ag", "4i", 0.3929, 0, 0.707], ["Ga", "4i", 0.2011, 0, 0.5955], ["Ga", "4i", 0.4027, 0, 0.1601], ["Sn", "2c", 0, 0, 0.5]], "relaxed_in": "r²SCAN", "before_relaxation": {"source": "a calculated one from the Alexandria database", "space_group": "C2/m", "cell": {"a": 15.299, "b": 3.134, "c": 8.403, "beta": 110.7}, "sites": [["Ag", "2a", 0, 0, 0], ["Ag", "4i", 0.2119, 0, 0.1131], ["Ag", "4i", 0.3925, 0, 0.7043], ["Ga", "4i", 0.2013, 0, 0.5956], ["Ga", "4i", 0.4039, 0, 0.1701], ["Sn", "2c", 0, 0, 0.5]]}}, "values": {"formation_energy_eV_per_atom": 0.087, "energy_above_hull_meV_per_atom": 97, "cohesive_energy_eV_per_atom": 2.81, "band_gap_eV": 0.0, "states_at_fermi_level_per_eV_per_atom": 0.32, "unenhanced_sommerfeld_coefficient_mJ_per_K2_per_mol_of_atoms": 0.75, "density_g_per_cm3": 8.53, "volume_Å3_per_atom": 18.23, "magnetic_order": "none", "formation_energy_with_spin_orbit_eV_per_atom": 0.088, "band_gap_with_spin_orbit_eV": 0.0, "states_at_fermi_level_with_spin_orbit_per_eV_per_atom": 0.32, "dimensions_of_bonding": 3, "is_polar": false, "nearest_neighbours_Å": {"Ag–Ga": 2.7, "Ga–Sn": 2.84}, "neighbours": {"Ag1": "4 Ga at 2.78 Å and 8 Ag (4 at 2.88, 2 at 3.03 and 2 at 3.06 Å) [cuboctahedron]", "Ag2": "5 Ga (1 at 2.72, 2 at 2.77 and 2 at 2.84 Å) and 7 Ag (4 at 2.98, 1 at 3.03 and 2 at 3.06 Å) [cuboctahedron]", "Ag3": "4 Ga (1 at 2.70, 1 at 2.88 and 2 at 2.89 Å), 6 Ag (2 at 2.88, 2 at 2.98 and 2 at 3.06 Å) and 2 Sn at 3.16 Å [cuboctahedron]", "Ga1": "5 Ag (1 at 2.70, 2 at 2.77 and 2 at 2.89 Å), 1 Sn at 2.84 Å and 4 Ga (2 at 2.97 and 2 at 3.06 Å)", "Ga2": "6 Ag at 2.72 to 2.88 Å, 2 Ga at 3.06 Å and 2 Sn at 3.13 Å", "Sn": "6 Ga (2 at 2.84 and 4 at 3.13 Å), 2 Sn at 3.06 Å and 4 Ag at 3.16 Å [cuboctahedron]"}, "lowest_mixture_of_other_formulas": [{"formula": "Ag3Ga", "space_group": "R3", "share_of_atoms": 0.667, "formation_energy_eV_per_atom": -0.014, "structure_is_by_analogy": true}, {"formula": "Ga", "share_of_atoms": 0.233}, {"formula": "Sn", "share_of_atoms": 0.1}], "energy_above_that_mixture_meV_per_atom": 97}, "notes_on_the_results": {"notes": ["No lower state came from starting with parallel spins."]}, "run_times": {"relaxation_and_ground_state": ["The learned potential PET-MAD, first guess at the structure, which DFT may not use (10 atoms): 15 s on 4 vCPUs (AMD EPYC).", "r²SCAN single point, 2 runs (10 atoms): 12 s (192 k-points, light settings) and 13 s (60 k-points, spin-polarised) on 4 vCPUs (Intel Xeon).", "r²SCAN single point, 3 runs (10 atoms): from 9 s (192 k-points, spin-polarised, light settings) to 14 s (540 k-points) on 16 vCPUs (AMD EPYC), summing to 34 s.", "r²SCAN relaxation, 2 runs (10 atoms): 17 s (240 k-points, 7 steps) and 21 s (540 k-points, 6 steps) on 16 vCPUs (AMD EPYC).", "r²SCAN single point with band energies (10 atoms, 300 k-points, bands at 347 k-points): 23 s on 16 vCPUs (AMD EPYC).", "r²SCAN single point with density of states (10 atoms, 120 k-points, 960-point k-mesh for the density of states): 14 s on 16 vCPUs (AMD EPYC).", "r²SCAN+SOC single point with density of states (10 atoms, 120 k-points, 960-point k-mesh for the density of states): 35 s on 16 vCPUs (AMD EPYC).", "Together these used 41 vCPU-minutes."]}}